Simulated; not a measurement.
{"formula": "CsPbI2Br", "space_group": "I4/mcm", "property": "spin–orbit splittings at the band edges", "method": {"name": "r²SCAN with spin–orbit coupling", "program": "dft", "known_error": "In our tests on 11 semiconductors with no atom heavier than tellurium, r²SCAN's split-off energies were typically 5% under the measured ones (in Carrier and Wei, arXiv:cond-mat/0403409), while its gaps are usually too narrow, and its spin splittings have had only one test against measurement (Sakano et al., arXiv:1205.3005)."}, "notes": ["The bands, and so the gap, were made self-consistent with spin–orbit coupling, with no atom moved.", "The crystal has an inversion, which with time reversal keeps every level twofold, so no band's spins are split.", "The remaining notes are on the crystal's structure and ground state.", "Without spin–orbit coupling, the gap in r²SCAN+rVV10 of a compound of Pb, Bi or Po can be far wider than the real one, as it is in PbTe and Bi₂Te₃.", "With spin–orbit coupling a gap in r²SCAN+rVV10 is usually too narrow, so it needn't be nearer the real one than the gap without."], "structure": {"cell": {"a": 8.786, "c": 11.901}, "sites": [["Cs", "4b", 0, 0.5, 0.25], ["Pb", "4c", 0, 0, 0], ["I", "8h", 0.2022, 0.7022, 0], ["Br", "4a", 0, 0, 0.25]], "relaxed_in": "r²SCAN+rVV10", "starting_structure": "a calculated one from the Alexandria database"}, "values": {"r²SCAN_gap_without_the_coupling_eV": 1.95, "r²SCAN_gap_with_the_coupling_eV": 0.72, "valence_top_at": "Γ", "conduction_bottom_at": "Γ", "valence_spin_splitting_meV": 0, "valence_spin_splitting_coefficient_α_eV_Å": 0, "conduction_split_off_energy_eV": 1.57, "conduction_spin_splitting_meV": 0, "conduction_spin_splitting_coefficient_α_eV_Å": 0}, "ground_state": {"method": "r²SCAN+rVV10", "program": "dft", "energy_above_hull_meV_per_atom": 48, "magnetic_order": "none"}, "notes_on_the_results": {"notes": ["Without the coupling, the conduction edge at Γ has three levels within 7.4 meV. With it, the second pair of levels there lies 1.53 eV higher than the first, and the third 1.60 eV higher. That fits one threefold level which the crystal field has split, with a split-off energy of 1.57 eV, though the levels' orbitals weren't examined.", "Without the coupling, the valence edge isn't a threefold level that lies clear of the other bands, so it gets no split-off energy."]}, "run_times": {"this_property": ["r²SCAN single point, 2 runs (10 atoms): 12 s (3×3×3 k-mesh) and 19 s (5×5×5 k-mesh) on 4 vCPUs (Intel Xeon).", "r²SCAN single point with band energies, 2 runs (10 atoms, 3×3×3 k-mesh): 15 s (bands at 3 k-points) and 29 s (bands at 37 k-points) on 4 vCPUs (Intel Xeon).", "r²SCAN+SOC single point with band energies (10 atoms, 3×3×3 k-mesh, with a search for the band edges over many further k-points): 12 s on 16 vCPUs (Intel Xeon).", "Together these used 8.2 vCPU-minutes."]}}